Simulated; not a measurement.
{"formula": "YOCl", "space_group": "R-3m", "property": "lattice thermal conductivity", "of": {"temperature_K": 300}, "method": {"name": "the phonons' Boltzmann equation with three-phonon, four-phonon and isotope scattering, and wave-like tunnelling between branches, on forces from r²SCAN+rVV10", "program": "The DFT code, phono3py 4.13 and FourPhonon 1.3, with our own scripts for the force constants", "known_error": "In our test of r²SCAN+rVV10 near 300 K on 14 crystals of layers or chains, and none of molecules, it was typically a factor of 1.4 from the measured value, and mostly too high."}, "notes": ["The crystal is taken as perfectly ordered, and any mixing of its elements on one kind of site, as in a solid solution, would usually lower the conductivity, and greatly if their masses differ widely.", "The conductivity is a mean over directions, for the perfect lattice as it is at 0 K, whether or not that survives to this temperature.", "The force constants were fitted to the forces in 124 randomly displaced supercells, with Born charges found by perturbation theory with r²SCAN.", "Across weak bonds the value is the least sure: in three layered crystals, other random supercells moved it by 11 to 24%, and the ratio of the best direction to the worst by up to 37%.", "The strongest bonds set the cubic forces' share, which says little of a loosely held atom.", "The carriers' medians are weighted by the heat that each mode carries, and that of the free path needn't be the product of the other two. These medians follow whichever modes still carry the heat, so more scattering can raise them.", "The carriers' speed along a direction is only its part that way, and the figures that name no direction are of the mean.", "Branches are counted from the lowest at each wavevector.", "The phonons' mesh has 2,025 wavevectors, and a listed mode's share of the heat is that of all its equivalent wavevectors together. The modes nearest Γ also stand for the longer waves that the mesh misses, so their shares, and those of the lowest frequencies, depend on the mesh.", "Tunnelling between branches is in the conductivity, and is left out of the shares of the heat and of the medians.", "The grains' walls are taken to scatter every phonon. The values by axis within one grain have the bulk crystal's tunnelling.", "Wavevectors q are in the reciprocal axes of the conventional cell.", "The remaining notes are on the crystal's structure and ground state.", "The gap in r²SCAN+rVV10 is typically 20 to 30% too narrow, by our tests."], "values": {"conductivity_W_per_m_K": 13, "conductivity_by_axis_W_per_m_K": {"a": 19, "b": 19, "c": 1.7}, "isotopically_pure_conductivity_W_per_m_K": 14, "conductivity_in_100_nm_grains_W_per_m_K": 8.2, "conductivity_by_axis_within_one_100_nm_grain_W_per_m_K": {"a": 12, "b": 12, "c": 0.87}, "frequency_below_which_heat_is_carried_in_100_nm_grains_cm-1": {"50%": 98, "90%": 179}, "percent_of_heat_by_the_lowest_three_branches_in_100_nm_grains": 78, "lattice_thermal_diffusivity_mm2_per_s": 7.3, "isochoric_heat_capacity_MJ_per_m3_K": 1.85, "heat_carriers": {"median_free_path_nm": 48, "median_speed_km_per_s": 3.0, "median_lifetime_ps": 14, "percent_of_heat_capacity_that_carries_half_the_heat": 3.0}, "heat_carriers_along_the_best_direction": {"median_speed_km_per_s": 2.7, "median_lifetime_ps": 14, "percent_of_heat_capacity_that_carries_half_the_heat": 2.0}, "heat_carriers_along_the_worst_direction": {"median_speed_km_per_s": 1.8, "median_lifetime_ps": 70, "percent_of_heat_capacity_that_carries_half_the_heat": 0.08}, "frequency_below_which_heat_is_carried_cm-1": {"50%": 76, "90%": 154}, "percent_of_heat_by_frequency_cm-1": {"0 to 25": 9, "25 to 50": 26, "50 to 75": 14, "75 to 100": 19, "100 to 125": 14, "125 to 150": 8, "150 to 175": 4, "175 to 200": 2, "200 to 225": 1, "over 225": 4}, "percent_of_heat_by_branch": {"1": 27, "2": 31, "3": 27, "4": 3, "5": 4, "6": 1, "7 to 18": 6}, "modes_that_carry_the_most_heat": [{"branch": 3, "at": "q = (1/15, 0, 0)", "equivalent_wavevectors": 6, "frequency_cm-1": 39, "speed_km_per_s": 5.7, "lifetime_ps": 53, "percent_of_heat": 3.0}, {"branch": 3, "at": "q = (1/15, 0, 1/3)", "equivalent_wavevectors": 6, "frequency_cm-1": 40, "speed_km_per_s": 5.6, "lifetime_ps": 51, "percent_of_heat": 2.2}, {"branch": 3, "at": "q = (0, 1/15, 1/3)", "equivalent_wavevectors": 6, "frequency_cm-1": 39, "speed_km_per_s": 5.6, "lifetime_ps": 47, "percent_of_heat": 2.0}, {"branch": 2, "at": "q = (1/15, 0, 0)", "equivalent_wavevectors": 6, "frequency_cm-1": 22, "speed_km_per_s": 3.3, "lifetime_ps": 79, "percent_of_heat": 1.4}, {"branch": 3, "at": "q = (1/15, 0, 2/3)", "equivalent_wavevectors": 6, "frequency_cm-1": 41, "speed_km_per_s": 5.3, "lifetime_ps": 44, "percent_of_heat": 1.3}, {"branch": 3, "at": "q = (0, 1/15, 2/3)", "equivalent_wavevectors": 6, "frequency_cm-1": 40, "speed_km_per_s": 5.3, "lifetime_ps": 38, "percent_of_heat": 1.1}, {"branch": 2, "at": "q = (0, 1/15, 1/3)", "equivalent_wavevectors": 6, "frequency_cm-1": 24, "speed_km_per_s": 3.2, "lifetime_ps": 76, "percent_of_heat": 1.1}, {"branch": 3, "at": "q = (1/15, 1/15, 1/3)", "equivalent_wavevectors": 12, "frequency_cm-1": 67, "speed_km_per_s": 5.3, "lifetime_ps": 18, "percent_of_heat": 1.1}], "heat_capacity_weighted_anharmonic_linewidth_percent_of_frequency": 1.2, "cubic_forces_at_classical_thermal_displacements_percent_of_harmonic": 15, "four_phonon_percent_of_heat_carrying_phonons_scattering": 4, "tunnelling_percent_of_conductivity": 1}, "structure": {"cell": {"a": 3.782, "c": 27.903}, "sites": [["Y", "6c", 0, 0, 0.2178], ["O", "6c", 0, 0, 0.1364], ["Cl", "6c", 0, 0, 0.387]], "relaxed_in": "r²SCAN+rVV10", "starting_structure": "a calculated one from the Materials Project"}, "ground_state": {"method": "r²SCAN+rVV10", "program": "dft", "energy_above_hull_meV_per_atom": 0, "magnetic_order": "none"}, "notes_on_the_results": {"notes": ["The conductivity would be 4% higher without four-phonon scattering, and 3% lower in the relaxation-time approximation.", "Our own correction for the longest sound waves, which phono3py's mesh samples poorly, gives 7% of the conductivity.", "By the fitted force constants, the lowest optical mode at Γ is 106 cm⁻¹, moving the atoms mostly perpendicular to c, with 53% of its kinetic energy on Y and 44% on Cl; and the lowest mode of the waves that double the cell, at q = (0, 0, 3/2), is 17 cm⁻¹, moving the atoms mostly perpendicular to c, with 65% of its kinetic energy on Y, 24% on Cl and 11% on O. Under 40 cm⁻¹ the fit can be off by tens of cm⁻¹, and can hide a weak instability.", "A separate calculation of its harmonic spectrum, by frozen waves, found no imaginary mode at its own wavevectors."]}, "run_times": {"this_property": ["Drawing of randomly displaced supercells: 1 s on 4 vCPUs (Intel Xeon).", "r²SCAN+rVV10 single point, 126 runs: from 6 s (24 atoms, 8 k-points) to 20 s (30 atoms, 2×2×2 k-mesh) on 4 vCPUs (AMD EPYC), summing to 27 min.", "r²SCAN+rVV10 single point, 2 runs (30 atoms, 12 k-points): 8 to 10 s each on 16 vCPUs (AMD EPYC).", "r²SCAN DFPT permittivity and Born charges with their ground state (6 atoms, 100 k-points, further k-points of its own for the field's response): 20 s on 4 vCPUs (AMD EPYC).", "phono3py and FourPhonon, phonon Boltzmann transport with three-phonon scattering and randomly sampled four-phonon processes, after a fit of force constants to given forces (6 atoms, 2,025 three-phonon q-points): 2.9 min on 16 vCPUs (Intel Xeon).", "Together these used 2.7 vCPU-hours."]}}